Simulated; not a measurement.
{"material": "I4₁md NbP(001) on P-62m Pt₂Ge(10-11)", "family": "joints between two conductors", "design": {"substrate": "Pt2Ge", "film": "NbP", "fit": 1}, "method": "One abrupt interface between two stoichiometric slabs in vacuum, at 0 K, with the film strained to the substrate. Indices are on the axes of each space group's standard setting. Each crystal was relaxed beforehand in r²SCAN+rVV10 in VASP. The learned potential PET-MAD ranked its faces and endings, and with D3 chose the arrangement, and but for magnetic metals and some other magnets set the film's thinning and inner displacements and each slab's far face, which DFT holds as they are. On earlier builds of our DFT code (PAW, 480 eV, dipole correction), r²SCAN+rVV10 first relaxed up to 6 Å on each side of the interface, and the same atoms of each slab alone, for up to three pairs of endings. The reported pair is the one that then had the highest work of separation less the cost of its two cuts, which is the potential's less what the bare slabs gain in DFT. The (001) of NbP is cut with its metal outermost. Wherever its bare slab's outer plane isn't yet wholly of P, the method starts that slab again with its outer bilayer slid and turned over, so that each Nb lies over an atom of P in the next bilayer, and each P over one of Nb. The film is then joined to the substrate again. PET-MAD, with D3, tries 48 placings of the two relaxed slabs as rigid bodies, and r²SCAN+rVV10 relaxes the best. That cell ends 0.38 J/m² above the first, so the first is reported. In the reported joined cell, NbP's outer plane is still wholly of Nb. The other bare slab is the search's own, and may not be its lowest.", "check_against_measurements": {"summary": "The works were compared with published values for 30 pairs. The 6 pairs of solid elements, whose values rest on estimated surface energies, were 0.27 J/m² off (root mean square), but the 24 of a metal on a carbide, nitride or boride, mostly measured as liquid drops and then raised by 28% (the median by which the solid metals' calculated surface energies exceed their liquids' measured surface tensions), were 1.3 J/m² too high on average, and their differences hardly beat predicting none (1.15 against 1.26 J/m²). The work functions of 41 faces, nearly all of elements, were 0.31 eV off, and 0.11 eV too low on average. Works between other compounds, and the distance, are unchecked. About a fifth of the library was added after this comparison: most of its magnets, ordered alloys and semimetals, every crystal of over 24 atoms, and those with Pr, Nd or a noble gas.", "properties": {"work of separation": {"bar": "missed, with an error in a change of 1.18 J/m², against a bar of 0.45 and 1.44 for predicting no change", "least_change_taken_as_resolved": "1.45 J/m²"}, "contact potential": {"bar": "missed, with an error in a change of 0.41 eV, against a bar of 0.30 and 0.82 for predicting no change", "least_change_taken_as_resolved": "0.45 eV"}}}, "warnings": ["Nothing tests how far the two crystals would react in time, or whether this interface could be grown. Other faces, endings or oxygen contents can give very different values."], "caution": "Some of these results are doubtful; see the notes after them.", "substrate": {"formula": "Pt2Ge", "space_group": "P-62m", "lattice_lengths_A": [6.712, 6.712, 3.548], "face": "(10-11)", "cells_in_the_ending": 1, "outer_planes_before_relaxing": "Pt, Pt at 0.4 Å, PtGe at 0.9 Å, PtGe at 1.5 Å", "on_the_relaxed_bare_face": "each element's outermost atom lies at a depth of 0.0 Å for Pt and 0.0 Å for Ge", "bare_work_function_eV": 5.13}, "film": {"formula": "NbP", "space_group": "I4_1md", "lattice_lengths_A": [3.334, 3.334, 11.399], "face": "(001)", "cells_in_the_ending": 1, "outer_planes_before_relaxing": "Nb, P at 0.9 Å, Nb at 2.8 Å", "on_the_relaxed_bare_face": "each element's outermost atom lies at a depth of 0.0 Å for P and 0.8 Å for Nb", "note": "The lattice lengths are the unstrained crystal's, and the bare levels the strained film's.", "bare_work_function_eV": 4.59}, "fit": "4 cells of NbP(001) on 1 of Pt₂Ge(10-11), with [100] along [1-210], in 45.7 Å² and 76 atoms; the film is strained by +2.1% and +0.6% in the plane and −1.2% along its normal", "values": {"work_of_separation_J_per_m2": 2.85, "shortest_distance_across_A": 2.46, "contact_potential_eV": -0.54}, "standard_errors": {}, "definitions": {"work_of_separation_J_per_m2": "The energy to part the interface into two relaxed slabs, with the film still strained.", "shortest_distance_across_A": "The shortest distance between an atom of the substrate and one of the film.", "contact_potential_eV": "The film's work function less the substrate's, on the bare faces that join."}, "search": ["the learned potential PET-MAD, with D3's dispersion, relaxed 32 placings of 2 pairs of endings, and has a work of separation of 4.41 J/m² for this one, against its own bare slabs", "Pt₂Ge ends, before relaxing and in one cell of its face, in Pt, Pt at 0.4 Å, PtGe at 0.9 Å, PtGe at 1.5 Å", "NbP ends, before relaxing and in one cell of its face, in Nb, P at 0.9 Å, Nb at 2.8 Å"], "other_endings": ["ranked 0.44 J/m² behind, before the first pair was started again, was the pair with Pt₂Ge ending in Pt, PtGe at 0.6 Å, PtGe at 1.1 Å, PtGe at 1.7 Å", "only the first pair of endings was started again, so the others' values aren't given"], "bonding": "shortest distance across 2.46 Å (P–Pt, the film's atom first); contacts within 1.17 times their covalent radii and 0.7 Å of both atoms' shortest: P–Pt 6.6 per nm² at 2.46–2.70 Å, Nb–Pt 32.8 per nm² at 2.73–3.07 Å, Nb–Ge 4.4 per nm² at 2.93–2.95 Å", "structure": {"cell_A": [[6.712, 0.0, 0.0], [3.356, 6.81, 0.0], [0.0, 0.0, 38.4]], "symbols": "Pt Pt Ge Pt Ge Ge Pt Pt Pt Pt Pt Ge Pt Ge Ge Pt Pt Pt Pt Pt Ge Pt Ge Ge Pt Pt Pt Pt Pt Ge Pt Ge Ge Pt Pt Pt P Nb P Nb P Nb P Nb P Nb P Nb P Nb P Nb P Nb P Nb P Nb P Nb P Nb P Nb P Nb P Nb P Nb P Nb P Nb P Nb", "substrate_atoms": 36, "positions_from_the_learned_potential_A": [[7.6, 5.56, 6.77], [2.43, 3.25, 7.21], [6.63, 3.29, 7.12], [0.75, 1.01, 7.79], [3.22, 0.86, 7.42], [3.25, 5.56, 7.23], [5.39, 5.2, 8.27], [4.76, 2.47, 8.59], [8.61, 6.55, 9.13], [7.69, 3.73, 9.52], [2.51, 1.17, 10.01], [6.72, 1.34, 10.32], [4.15, 5.72, 10.7], [6.68, 5.65, 10.63], [3.3, 3.4, 10.52], [5.61, 3.26, 11.37], [4.63, 0.62, 11.81], [8.61, 4.62, 12.17], [1.27, 1.82, 12.54], [5.92, 5.99, 13.08], [3.42, 6.29, 13.14], [4.22, 3.84, 13.94], [6.72, 3.63, 13.75], [3.36, 1.43, 13.78], [5.68, 1.33, 14.41], [8.15, 5.4, 14.81], [1.88, 2.64, 15.29], [4.54, 6.53, 15.44], [5.73, 3.84, 17.84], [3.76, 4.27, 16.36], [4.1, 1.71, 16.92], [6.65, 1.81, 16.67], [6.69, 5.91, 16.68], [9.15, 6.29, 17.34], [1.89, 3.59, 17.95], [1.81, 0.66, 17.99], [5.4, 0.39, 31.63], [7.08, 2.09, 30.78], [8.75, 5.5, 28.85], [0.36, 0.39, 27.9], [7.07, 5.5, 26.03], [5.39, 0.39, 25.11], [3.71, 0.39, 23.21], [5.38, 2.1, 22.31], [5.38, 0.38, 20.44], [6.99, 2.08, 19.71], [2.04, 0.39, 31.63], [3.72, 2.09, 30.78], [5.39, 5.5, 28.85], [3.72, 0.39, 27.9], [3.71, 5.5, 26.03], [2.03, 0.39, 25.11], [0.35, 0.39, 23.21], [2.03, 2.09, 22.29], [2.06, 0.39, 20.43], [3.77, 2.14, 19.56], [2.04, 3.79, 31.63], [3.72, 5.5, 30.78], [2.04, 2.1, 28.85], [3.72, 3.8, 27.9], [7.07, 2.1, 26.03], [2.03, 3.8, 25.11], [7.06, 3.8, 23.22], [8.74, 5.5, 22.29], [2.03, 3.78, 20.44], [3.71, 5.46, 19.57], [5.4, 3.79, 31.63], [7.08, 5.5, 30.78], [5.39, 2.1, 28.85], [7.07, 3.8, 27.9], [3.71, 2.1, 26.03], [5.39, 3.8, 25.11], [3.7, 3.8, 23.21], [5.39, 5.51, 22.3], [5.4, 3.84, 20.45], [7.1, 5.53, 19.53]], "relaxed_positions_A": [[7.6, 5.56, 6.77], [2.43, 3.25, 7.21], [6.63, 3.29, 7.12], [0.75, 1.01, 7.79], [3.22, 0.86, 7.42], [3.25, 5.56, 7.23], [5.39, 5.2, 8.27], [4.76, 2.47, 8.59], [8.61, 6.55, 9.13], [7.69, 3.73, 9.52], [2.51, 1.17, 10.01], [6.72, 1.34, 10.32], [4.15, 5.72, 10.7], [6.68, 5.65, 10.63], [3.3, 3.4, 10.52], [5.61, 3.26, 11.37], [4.63, 0.62, 11.81], [8.61, 4.62, 12.17], [1.27, 1.82, 12.54], [5.89, 6.07, 13.16], [3.4, 6.34, 13.1], [4.2, 3.88, 13.92], [6.72, 3.72, 13.73], [3.39, 1.49, 13.77], [5.73, 1.43, 14.37], [8.16, 5.47, 14.82], [1.8, 2.66, 15.25], [4.42, 6.47, 15.5], [5.67, 3.8, 17.8], [3.62, 4.32, 16.36], [4.08, 1.79, 16.69], [6.67, 1.75, 16.7], [6.59, 5.84, 16.64], [8.96, 6.37, 17.45], [1.84, 3.61, 17.92], [1.96, 0.7, 17.97], [5.36, 0.32, 31.68], [7.04, 2.02, 30.83], [8.71, 5.43, 28.89], [0.32, 0.32, 27.94], [7.03, 5.43, 26.07], [5.35, 0.32, 25.15], [3.67, 0.32, 23.25], [5.35, 2.02, 22.35], [5.33, 0.3, 20.46], [6.87, 1.98, 19.61], [2.0, 0.32, 31.68], [3.68, 2.02, 30.83], [5.36, 5.43, 28.89], [3.68, 0.32, 27.94], [3.67, 5.43, 26.07], [1.99, 0.32, 25.15], [0.31, 0.32, 23.26], [1.99, 2.02, 22.3], [1.99, 0.36, 20.41], [3.78, 2.07, 19.49], [2.0, 3.72, 31.68], [3.68, 5.42, 30.83], [2.0, 2.02, 28.89], [3.68, 3.73, 27.94], [7.03, 2.03, 26.07], [1.99, 3.73, 25.15], [7.03, 3.73, 23.26], [8.7, 5.41, 22.3], [1.99, 3.69, 20.41], [3.73, 5.4, 19.53], [5.36, 3.72, 31.68], [7.04, 5.42, 30.83], [5.36, 2.02, 28.89], [7.03, 3.73, 27.94], [3.67, 2.03, 26.07], [5.35, 3.73, 25.15], [3.67, 3.73, 23.26], [5.35, 5.44, 22.33], [5.37, 3.76, 20.49], [7.01, 5.46, 19.53]], "largest_force_eV_per_A": 0.056}, "notes_on_the_results": {"warnings": ["The joined cell has rearranged, moving an atom of Pt in Pt₂Ge by 1.8 Å, and another search could end elsewhere.", "In the joined cell, through much of the slab of Pt₂Ge, some distances between neighbours have changed by about 0.6 Å beyond any strain, so it may no longer have the structure that is named.", "Alone, the slab of NbP has rearranged, moving an atom of Nb by 2.0 Å. Its bare levels are that slab's, and the work is measured against it.", "The new slab is one more start, and not a search of the face's reconstructions, and the second joined cell is one more placing. A lower joined cell would have a higher work, and could have another line-up and dipole. The comparison with measurements had each search's own bare slabs and joined cell, so it doesn't test a work that is found this way.", "The pairs of endings were ranked before this one was started again, and another could come first if it were too. The standard errors don't allow for that."]}, "run_times": ["structure search with the learned potential PET-MAD and D3 (76 atoms): 134 s on 16 vCPUs (Intel Xeon).", "r²SCAN+rVV10 relaxation of a slab in our DFT code, 5 runs (36 to 76 atoms): 87 to 408 s each on 16 vCPUs (AMD EPYC).", "r²SCAN+rVV10 single point of a slab in our DFT code, 5 runs (36 to 76 atoms): 41 to 201 s each on 16 vCPUs (AMD EPYC).", "r²SCAN+rVV10 single point of a slab in our DFT code, 2 runs (76 atoms): 142 to 148 s each on 16 vCPUs (AMD EPYC).", "r²SCAN+rVV10 single point of a slab in our DFT code, 3 runs (36 to 40 atoms): 73 to 145 s each on 8 vCPUs (AMD EPYC, Intel Xeon).", "r²SCAN+rVV10 relaxation of a slab in our DFT code, 2 runs (40 to 76 atoms): 75 to 1,167 s each on 16 vCPUs (AMD EPYC, Intel Xeon).", "search of a film's placings with the learned potential PET-MAD and D3 (76 atoms): 44 s on 16 vCPUs (Intel Xeon)."]}